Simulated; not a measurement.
{"formula": "Hf2Co12Si7", "space_group": "P-6", "property": "magnetocrystalline anisotropy and orbital moments", "method": {"name": "r²SCAN with spin–orbit coupling, in the projected form, by second variation, summed by tetrahedra, without the spins' canting", "program": "dft", "known_error": "On 20 ferromagnetic metals in our tests, given their measured structures and orders, it had the measured easy direction for 16 and the anisotropy constant within a factor of two for 10, but another order can reverse its sign. r²SCAN has no unique form for spins that can tilt. On 60 random magnets with small cells, in the DFT code but with smearing, older PAW data and coarser k-meshes, the spin–orbit part in its multicollinear form, which we trust less, differed from the projected form's by a median of 21%, and had the other sign for 6."}, "notes": ["With so heavy an element, second variation can be a third off a self-consistent result.", "The anisotropy is for 0 K, and includes the dipolar energy. We haven't tested the orbital moments against measurements.", "An element's sites are numbered as they come in the structure.", "The remaining notes are on the crystal's structure and ground state.", "r²SCAN puts the magnetic metals Cr, Fe and Co too low in energy beside many of their compounds, so one that has been made can seem unstable, most of all where that element is among its competing phases.", "r²SCAN can give a metal moments that are too large, or that the real one lacks, and can choose the wrong order."], "structure": {"cell": {"a": 8.932, "c": 3.586}, "sites": [["Hf", "1a", 0, 0, 0], ["Hf", "1d", "1/3", "2/3", 0.5], ["Co", "3j", 0.1024, 0.3905, 0], ["Co", "3j", 0.3857, 0.2069, 0], ["Co", "3k", 0.0486, 0.7668, 0.5], ["Co", "3k", 0.5508, 0.119, 0.5], ["Si", "1e", "2/3", "1/3", 0], ["Si", "3j", 0.0724, 0.6218, 0], ["Si", "3k", 0.2607, 0.0409, 0.5]], "relaxed_in": "r²SCAN", "starting_structure": "a calculated one from the Alexandria database"}, "values": {"anisotropy_constant_MJ_per_m3": -0.23, "anisotropy_energy_meV_per_magnetic_atom": -0.059, "easy_plane_at_right_angles_to": "c", "direction_is_clear_of_the_k_point_error": true, "field_that_turns_it_out_of_the_plane_T": 2.3, "spin_magnetisation_T": 0.25, "orbital_moments_μB": {"spins along c": {"Hf1": -0.002, "Hf2": 0.001, "Co1": 0.013, "Co2": 0.012, "Co3": 0.009, "Co4": 0.046}, "spins along a": {"Hf1": -0.002, "Hf2": 0.003, "Co1": 0.02, "Co2": 0.012, "Co3": 0.016, "Co4": 0.041}}}, "ground_state": {"method": "r²SCAN", "program": "dft", "energy_above_hull_meV_per_atom": 18, "magnetic_order": "ferromagnetic"}, "notes_on_the_results": {"notes": ["Spin–orbit coupling is added to the collinear state by second variation. In r²SCAN the spin moments within atomic spheres are Hf1 −0.07, Hf2 −0.06, Co1 0.49, Co2 0.52, Co4 1.25, Si1 −0.05 μB. The magnetic atoms are taken to be those of Co2 and Co4.", "The spins lie in the plane at right angles to c. Along c they cost 0.059 meV per magnetic atom more, so K = −0.227 MJ/m³, to within about 0.022 from the k-points and how they are summed.", "In meV per magnetic atom, the energy along a less that along c is made of −0.070 from spin–orbit coupling in second variation with smearing, +0.009 from removing the smearing and +0.002 from the dipolar fields between the atoms (without a sample's shape). Half the change in each element's spin–orbit energy is Hf −0.032, Co −0.040, Si +0.001. That splits what two elements cause together equally between them, and would add up to the first part if second order were exact.", "Orbital moments are means over a site's atoms, projected on orthogonalised (Löwdin) atomic orbitals, in second variation, and positive where parallel to the atom's spin.", "As a magnet it has no easy axis, and so no magnetic hardness.", "The dipolar part is summed over the spin density of the run without spin–orbit coupling. It leaves out each atom's field on itself, taking an atom to be all the points that lie nearest to it.", "In its projected form, r²SCAN sees the spin density only along the direction that is being tested, so a tilt of the spins away from that direction has no exchange field. Symmetry lets the spins cant when they lie along some of these directions. The projected form leaves out the energy of that canting, which can exceed the whole anisotropy, and reverse its sign.", "The finest k-mesh has 2,200 points. The directions' energies are summed on it by tetrahedra, which have no smearing but converge more slowly with the k-mesh. The density, the spin and orbital moments and the elements' shares have a Gaussian smearing of 0.1 eV. The PAW data and the cutoff, of 561 eV, are the defaults of the DFT code."]}, "run_times": {"this_property": ["r²SCAN single point (21 atoms, 275 k-points, spin-polarised): 95 s on 8 vCPUs (Intel Xeon).", "NumPy and SciPy, dipolar sum over the spin density: 18 s on 8 vCPUs (Intel Xeon).", "r²SCAN single point with force-theorem magnetic anisotropy, continued from the converged state (21 atoms, 275 k-points, 2,200-point k-mesh for the non-self-consistent bands, spin-polarised): 22 min on 8 vCPUs (Intel Xeon).", "Together these used 3.2 vCPU-hours."]}}